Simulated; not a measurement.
{"formula": "Rb2KInF6", "space_group": "I4/m", "property": "elastic stiffness", "method": {"name": "r²SCAN, from the stresses under small strains with the atoms relaxed, at 0 K", "program": "dft", "known_error": "In our tests of r²SCAN on semiconductors and insulators without moments, the bulk modulus was typically 6% from the measured one (167 crystals), and the shear modulus 4%, mostly too high (57)."}, "notes": ["The remaining notes are on the crystal's structure and ground state.", "The gap of a halide in r²SCAN is typically 25 to 35% too narrow, by our tests."], "caution": "Some of these results are doubtful; see the notes after them.", "structure": {"cell": {"a": 6.35, "c": 9.264}, "sites": [["Rb", "4d", 0, 0.5, 0.25], ["K", "2a", 0, 0, 0], ["In", "2b", 0, 0, 0.5], ["F", "4e", 0, 0, 0.2748], ["F", "8h", 0.2148, 0.3396, 0]], "relaxed_in": "r²SCAN", "starting_structure": "a measured one from the Crystallography Open Database"}, "values": {"bulk_modulus_GPa": null, "shear_modulus_GPa": null, "young_modulus_GPa": null, "poisson_ratio": null, "elastically_stable": null, "elastic_constants_GPa": null, "density_g_per_cm3": 3.9}, "ground_state": {"method": "r²SCAN", "program": "dft", "energy_above_hull_meV_per_atom": 0, "magnetic_order": "none"}, "notes_on_the_results": {"notes": ["A strain of about 1% moves atoms by up to 0.20 Å, too far for the stresses to be taken as linear in it, so there are no reliable elastic constants. The crystal is very soft along that motion, or unstable. Atoms of the site F1, counting that element's sites in the structure's order, move furthest, one of them roughly along [1−10], under the strain ε₃ = −1%, ε₄ = −1.5%, ε₆ = −1.5% (x along a and y in the plane of a and b).", "A linear fit to the stresses all the same gives, in GPa, C₁₁ = 51.3, C₁₂ = 29.7, C₁₃ = 26.2, C₃₃ = 77.2, C₄₄ = −2.6, C₆₆ = 25.0, C₁₆ = −5.4 (atoms relaxed under strains of about 1%, x along a and y in the plane of a and b). By those the crystal would be mechanically unstable, but such a fit can't show that it is. These numbers may be far off, and don't count as results."]}, "run_times": {"this_property": ["r²SCAN relaxation in a fixed cell for the elastic constants, 4 runs (10 atoms, 5×5×5 k-mesh): from 6 s (4 steps) to 18 s (6 steps) on 16 vCPUs (AMD EPYC), summing to 53 s."]}}